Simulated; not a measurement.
{"subject": "Segregation of Si in place of Ru to the coincidence interface of RuAl(110) with N-terminated TiN(111)", "series": ["Guests in place of Ru at the coincidence interface of RuAl(110) with N-terminated TiN(111), in which the guest changes", "Si in place of Ru at the interfaces of RuAl (CsCl type), in which the other material or the faces that meet changes"], "method": "Plane-wave PAW r²SCAN, at a cutoff of 510 eV, with no spin–orbit coupling, zero-point energy or entropy. The periodic cell has 303 sites and one guest for every 1.64 nm² of the interface, 8.9 Å from its images. Its size is fixed, and its second interface, whose atoms are held, is 12.1 Å away across the RuAl. The learned potential PET-MAD proposed forms at the interface from 104 starts. r²SCAN relaxed 8 of those forms, mostly the likeliest to be lowest. The perfect crystal, in a cell of 128 sites, was searched likewise. Throughout, the perfect crystal included, the guest replaces one Ru atom. It may prefer another sort of site, which isn't compared here. A guest beside a vacancy wasn't tried, and a large one may lie lower there. Nor was it tried on the sites of the TiN or inside that, where it may lie lower. Relaxations ran to 0.015 eV/Å, looser than the program's default, on 3 k-points with a Gaussian smearing of 0.25 eV. Each energy is a single point on 18 k-points, at a smearing of 0.15 eV, with a search for lower electronic states, extrapolated to no smearing. In those the program solves a few k-points and interpolates to the rest, which isn't its default, and the search's trials take a coarser mesh. The other cells' meshes are about as dense. The other methods are such single points on r²SCAN's lowest structures, scaled to their own volume of RuAl: PBEsol (480 eV, lengths × 0.9975) and RPBE (480 eV, lengths × 1.0131). Neighbours are an element's atoms up to 1.25 times as far as its nearest. A segregation energy is a form's energy less that of the guest's lowest form in the perfect crystal, so a negative one means that the interface binds it. The perfect crystal's lowest form was also relaxed in r²SCAN in a cell of 432 sites. That changes its lowest energy by -0.11 eV in r²SCAN, and the segregation energies count from there. PBEsol and RPBE take r²SCAN's change. Whether the guest would dissolve or precipitate isn't tested.", "known_errors": "In our tests on 6 cases at interfaces, twice the area moved the lowest segregation energy by 0.04 eV on average (8% of the mean size, and at most 0.11 eV), and the change in the work of separation by 0.07 eV on average (8% of the mean size, and at most 0.18 eV). Harder searches on other potentials found a form over 0.05 eV lower, in the bulk or at the interface, in none of 20 random cases, and on the faces in 4 of 20. None of those tests had a compound wire or SiO2. ", "lab_check": "Too few measurements could be compared to pass or fail our segregation energies at interfaces. Against the only one, a loosely measured enthalpy at Al's interface with Al₂O₃, r²SCAN bound the guest too weakly, by 57% of the measured size.", "clean_interface": {"method": "r²SCAN", "surface_cells_of_wire_and_partner": [13, 21], "angle_between_their_shortest_lattice_vectors_deg": 11.3, "wire_strain_percent": 0, "partner_principal_strains_percent": [1.7, -1.2], "wire_thickness_A": 12.1, "partner_thickness_A": 8.9, "wire_atoms_in_a_full_layer": 26, "wire_atoms_added_at_the_interface": 0, "wires_outer_layers": [{"atoms": 26, "spacing_from_the_partners_first_layer_A": 1.68}], "pairs_across_the_interface": {"Al-N": {"shortest_A": 1.88, "within_2.3_A": {"pairs_per_nm2": 9.2, "mean_A": 2.01}}, "Al-Ti": {"shortest_A": 2.77, "within_3.37_A": {"pairs_per_nm2": 12.8, "mean_A": 3.13}}, "Ru-N": {"shortest_A": 1.94, "within_2.6_A": {"pairs_per_nm2": 14.1, "mean_A": 2.15}}, "Ru-Ti": {"shortest_A": 2.65, "within_3.67_A": {"pairs_per_nm2": 20.2, "mean_A": 3.22}}}, "work_of_separation_J_m2": 2.64, "work_of_parting_one_layer_within_the_wire_J_m2": 4.56, "found_by": "learned potentials' searches over translations and the number of the wire's formula units, with the lowest forms relaxed in r²SCAN. The orientation and termination were chosen, and the interface was kept sharp."}, "in_the_perfect_crystal": [{"form": "in place of Ru", "r²SCAN": {"site_without_the_guest": {"neighbours": "8 Al at a mean 2.58 Å and 6 Ru at a mean 2.98 Å", "Voronoi_volume_A3": 13.3}, "guest_to_neighbours_A": {"Al": [2.71, 2.71, 2.71, 2.71, 2.71, 2.71, 2.71, 2.71], "Ru": [2.87, 2.88, 2.88, 2.88, 2.88, 2.88]}, "guest_Voronoi_volume_A3": 14.2, "largest_move_of_the_host_A": 0.13, "guest_Bader_charge_e": -0.94, "guest_Hirshfeld_moment_muB": 0.0}, "PBEsol": {"guest_Hirshfeld_moment_muB": 0.0}, "RPBE": {"guest_Hirshfeld_moment_muB": 0.0}}], "at_the_interface": [{"form": "in place of Ru, 0.9 Å from the plane", "such_places_per_nm2": 0.61, "r²SCAN": {"site_without_the_guest": {"neighbours": "1 N at a mean 1.94 Å and 6 Al at a mean 2.58 Å", "Voronoi_volume_A3": 12.6}, "guest_off_that_site_A": 0.33, "guest_to_neighbours_A": {"N": [1.79]}, "guest_Voronoi_volume_A3": 12.3, "largest_move_of_the_host_A": 0.36, "guest_Bader_charge_e": 0.26, "guest_Hirshfeld_moment_muB": 0.0, "segregation_energy_eV": -1.25}, "PBEsol": {"guest_Hirshfeld_moment_muB": 0.0}, "RPBE": {"guest_Hirshfeld_moment_muB": 0.0}}, {"form": "in place of Ru, 0.9 Å from the plane", "such_places_per_nm2": 0.61, "r²SCAN": {"site_without_the_guest": {"neighbours": "1 N at a mean 1.98 Å and 6 Al at a mean 2.59 Å", "Voronoi_volume_A3": 12.8}, "guest_off_that_site_A": 0.35, "guest_to_neighbours_A": {"N": [1.8]}, "guest_Voronoi_volume_A3": 12.6, "largest_move_of_the_host_A": 0.26, "guest_Bader_charge_e": 0.27, "guest_Hirshfeld_moment_muB": 0.0, "segregation_energy_eV": -1.17}}, {"form": "in place of Ru, 0.7 Å from the plane", "such_places_per_nm2": 0.61, "r²SCAN": {"site_without_the_guest": {"neighbours": "2 N at a mean 2.10 Å, 6 Al at a mean 2.64 Å and 1 Ti at a mean 2.74 Å", "Voronoi_volume_A3": 12.1}, "guest_to_neighbours_A": {"N": [1.85, 1.87], "Ru": [2.54, 2.62, 3.14]}, "guest_Voronoi_volume_A3": 11.0, "largest_move_of_the_host_A": 0.44, "guest_Bader_charge_e": 1.09, "guest_Hirshfeld_moment_muB": 0.0, "segregation_energy_eV": -1.09}}, {"form": "in place of Ru, 0.9 Å from the plane", "such_places_per_nm2": 0.61, "r²SCAN": {"site_without_the_guest": {"neighbours": "1 N at a mean 1.98 Å and 6 Al at a mean 2.56 Å", "Voronoi_volume_A3": 12.3}, "guest_off_that_site_A": 0.37, "guest_to_neighbours_A": {"N": [1.83], "Ru": [2.51, 2.53, 2.86]}, "guest_Voronoi_volume_A3": 12.2, "largest_move_of_the_host_A": 0.38, "guest_Bader_charge_e": 0.29, "guest_Hirshfeld_moment_muB": 0.0, "segregation_energy_eV": -1.04}}, {"form": "in place of Ru, 0.9 Å from the plane", "such_places_per_nm2": 0.61, "r²SCAN": {"site_without_the_guest": {"neighbours": "1 N at a mean 1.97 Å and 6 Al at a mean 2.58 Å", "Voronoi_volume_A3": 12.7}, "guest_off_that_site_A": 0.35, "guest_to_neighbours_A": {"N": [1.8]}, "guest_Voronoi_volume_A3": 12.4, "largest_move_of_the_host_A": 0.29, "guest_Bader_charge_e": 0.28, "guest_Hirshfeld_moment_muB": 0.0, "segregation_energy_eV": -1.0}}, {"form": "in place of Ru, 0.9 Å from the plane", "such_places_per_nm2": 0.61, "r²SCAN": {"site_without_the_guest": {"neighbours": "1 N at a mean 1.94 Å and 6 Al at a mean 2.58 Å", "Voronoi_volume_A3": 12.6}, "guest_to_neighbours_A": {"N": [1.82]}, "guest_Voronoi_volume_A3": 12.3, "largest_move_of_the_host_A": 0.29, "guest_Bader_charge_e": 0.33, "guest_Hirshfeld_moment_muB": 0.0, "segregation_energy_eV": -0.97}}, {"form": "in place of Ru, 1.1 Å from the plane (the tightest site)", "such_places_per_nm2": 0.61, "r²SCAN": {"site_without_the_guest": {"neighbours": "3 N at a mean 2.24 Å, 6 Al at a mean 2.63 Å, 1 Ti at a mean 2.65 Å and 4 Ru at a mean 3.00 Å", "Voronoi_volume_A3": 11.9}, "guest_off_that_site_A": 0.63, "guest_to_neighbours_A": {"N": [1.83], "Ru": [2.4, 2.57, 2.83], "Al": [2.46, 2.54, 2.64, 2.68, 2.79, 2.83]}, "guest_Voronoi_volume_A3": 12.0, "largest_move_of_the_host_A": 0.37, "guest_Bader_charge_e": 0.39, "guest_Hirshfeld_moment_muB": 0.0, "segregation_energy_eV": -0.19}}, {"form": "in place of Ru, 2.9 Å from the plane (the roomiest site)", "such_places_per_nm2": 0.61, "r²SCAN": {"site_without_the_guest": {"neighbours": "8 Al at a mean 2.59 Å and 6 Ru at a mean 2.97 Å", "Voronoi_volume_A3": 13.3}, "guest_to_neighbours_A": {"Ru": [2.48, 2.54, 2.73, 2.98, 2.99], "Al": [2.65, 2.67, 2.7, 2.73, 2.73, 2.78, 2.82, 2.87]}, "guest_Voronoi_volume_A3": 14.0, "largest_move_of_the_host_A": 0.47, "guest_Bader_charge_e": -0.36, "guest_Hirshfeld_moment_muB": 0.0, "segregation_energy_eV": -0.1}}], "lowest_form": {"segregation_energy_eV": {"r²SCAN": -1.25, "PBEsol": -1.29, "RPBE": -1.19}, "agreement": "The methods agree on the sign. In r²SCAN, PBEsol and RPBE the interface binds the guest. They span 0.10 eV, or 8% of the largest."}, "cohesion": {"method": "The cell is parted between its two materials by 13 Å of vacuum, with a dipole correction, and relaxed. The change in the work of separation is the guest's energy on the faces less that in its lowest form at the interface (Rice and Wang's measure), so a positive one strengthens it and a negative one embrittles it. This is ideal brittle parting, with no plasticity, and it matters only as far as the guest gathers there. r²SCAN relaxed 2 of the potential's forms on the faces. The two materials stay joined at the cell's second interface.", "lab_check": "This sort missed its lab check, of the sign of a guest's effect on adhesion. With the guest in the lowest form that counted on either face, r²SCAN (in some cases r²SCAN+rVV10) had the right sign in 12 of 13 cases where it lowers a measured adhesion, and in 6 of 11 where it raises one (3 of 11 before we found values on oxides' faces unsound, and stopped counting them). With the guest kept on the wire's face those were 9 of 13 and 9 of 11. Most of the measurements are loose, and a bare face can be far more reactive than a real one.", "doubts": ["Some of these results are doubtful; see the notes after them."], "with_the_guest_on_the_face_of_the_wire": {"form": "in place of Ru, in the outermost plane of the face of RuAl", "r²SCAN": {"site_without_the_guest": {"neighbours": "6 Al at a mean 2.58 Å and 4 Ru at a mean 2.98 Å"}, "guest_to_neighbours_A": {"Al": [2.62, 2.62, 2.68, 2.68, 2.71, 2.71], "Ru": [2.74, 2.74, 2.83, 2.83]}, "largest_move_of_the_host_A": 0.25, "guest_Bader_charge_e": -0.93, "guest_Hirshfeld_moment_muB": 0.0, "change_in_work_function_eV": -0.01, "segregation_energy_eV": -1.4}, "PBEsol": {"guest_Hirshfeld_moment_muB": 0.0}, "RPBE": {"guest_Hirshfeld_moment_muB": 0.0}, "change_in_work_of_separation_eV_per_guest": {"r²SCAN": -0.15, "PBEsol": -0.18, "RPBE": -0.12}, "at_this_coverage": {"r²SCAN": {"J_m2": -0.01, "percent_of_the_clean_work": -0.6}}, "agreement": "The methods agree on the sign. In r²SCAN, PBEsol and RPBE it lowers the work of this parting, which isn't the easiest. They span 0.06 eV, or 33% of the largest."}, "with_the_guest_on_the_face_of_the_other_material": {"form": "1.0 Å beyond the outermost plane of the face of TiN, with one Ru site left empty on the other face", "r²SCAN": {"site_without_the_guest": {"neighbours": "6 Al at a mean 2.58 Å and 4 Ru at a mean 2.98 Å"}, "guest_to_neighbours_A": {"N": [1.81, 1.81, 1.81]}, "largest_move_of_the_host_A": 0.27, "guest_Bader_charge_e": 2.18, "guest_Hirshfeld_moment_muB": 0.31, "change_in_work_function_eV": -0.5, "segregation_energy_eV": -1.6}, "PBEsol": {"guest_Hirshfeld_moment_muB": 0.0}, "RPBE": {"guest_Hirshfeld_moment_muB": 0.0}, "change_in_work_of_separation_eV_per_guest": {"r²SCAN": -0.36, "PBEsol": -0.89, "RPBE": -0.32}, "at_this_coverage": {"r²SCAN": {"J_m2": -0.04, "percent_of_the_clean_work": -1.3}}, "agreement": "The methods agree on the sign. In r²SCAN, PBEsol and RPBE it lowers the work of separation of the interface. They span 0.57 eV, or 64% of the largest."}, "notes_on_the_results": {"doubts": ["In r²SCAN, on the faces, the cell without the guest is magnetic, which may be an artefact.", "In r²SCAN, on the faces, the final single point has forces of up to 0.35 eV/Å, so the form may lie somewhat lower."]}}, "structure": {"about": "The lowest form at the interface, relaxed in r²SCAN, in Å, from the guest outwards. The interface is normal to z.", "cell": [[-2.983, 8.436, 0.0], [-17.896, -4.218, 0.0], [0.043, -0.632, 20.997]], "atoms": "Si 0.00 0.00 0.00; N 0.02 -0.06 1.79; Al -1.26 -0.02 -2.18; Al -1.29 -2.20 0.05; Al -1.27 2.21 0.08; Ru -2.56 -0.02 0.04; Ru 0.41 -1.97 -1.67; Ru 0.37 1.94 -1.74; Al 2.02 -0.02 -1.91; Al 2.00 -2.05 0.33; Al 1.99 2.11 0.10; Ti -1.76 -0.54 2.81; Ti 0.26 1.59 2.96; N 1.90 2.07 1.96; N -0.97 2.71 1.86; Ti 1.25 -1.19 2.98; N 2.80 -0.76 1.87; N 0.93 -2.81 1.81; N -2.11 -2.29 1.77; Ru 3.61 0.02 0.23; N -3.05 0.63 1.86; Ru -2.64 2.13 -1.93; Ru -2.64 -2.16 -1.96; Ru 0.41 -0.05 -4.02; Ru 0.26 -4.13 0.31; Ru 0.37 4.18 0.20; Ru 3.40 -2.13 -1.81; Ru 3.42 2.06 -1.93; Ti -0.72 -3.41 2.78; Ti 3.22 0.99 2.93; N -0.44 -1.74 4.15; N -1.41 1.07 4.16; N 1.57 0.46 4.23; Al -4.11 2.05 0.13; Ti -2.73 2.22 2.95; Al -4.14 -0.03 -1.99; Al -1.10 2.06 -4.03; Al -4.17 -2.13 0.05; Al -1.09 -2.14 -4.03; Al -1.09 -4.21 -1.96; Al -1.13 4.23 -1.92; Al 1.87 2.05 -4.01; Al 1.90 -2.15 -3.98; Ru -2.66 -0.04 -4.14; Al 1.83 4.14 -1.96; Ru -2.72 -4.23 0.34; Ti 2.20 3.83 2.79; Ru 3.39 -0.06 -4.06; N 4.78 1.47 1.82; Al 4.94 -0.06 -2.00; N 0.59 3.30 4.18; Ti -0.11 -0.04 5.42; Al 5.00 2.08 0.01; Ti 2.25 -4.02 2.86; Al 4.97 -2.22 0.24; Ru 3.51 4.18 0.04; N -3.42 -1.10 4.11; N 3.88 -3.34 1.90; N 2.57 -2.34 4.22; Ti -3.74 -2.76 2.89; Ti 4.23 -1.78 3.00; N -4.08 3.29 1.67; Ti -4.74 0.05 2.82; Ru -5.54 -0.07 0.19; N -5.06 -1.63 1.74; Ru 0.38 4.16 -4.02; Ru 0.40 -4.23 -4.03; N 3.55 2.68 4.20; Ti -2.07 -2.27 5.29; Ti 1.91 2.13 5.42; Al -4.10 2.09 -4.05; N 0.57 -4.51 4.12; Ti -1.09 2.75 5.38; Ti 0.91 -2.89 5.37; N 3.85 4.41 1.96; N -2.42 -3.94 4.10; Al -4.13 -2.16 -4.07; Ti -3.09 0.55 5.34; N 4.55 -0.11 4.20; Ti 2.89 -0.64 5.46; Al -4.09 -4.27 -2.00; Ru -5.58 2.10 -1.89; N -4.41 1.71 4.13; N 5.87 -1.31 1.81; Al -1.10 -0.06 -6.18; Ru -5.61 -2.18 -1.92; N -4.16 -4.48 1.75; Ru -2.59 -4.25 -4.07; Al 1.88 -0.07 -6.16; N -6.11 1.20 1.77; Ru 6.47 -0.08 0.16; Ru 0.39 2.05 -6.16; Ru 0.39 -2.16 -6.13; Al 4.87 2.05 -4.07; Al 4.86 -2.17 -4.02; Ti 5.15 3.22 2.81; Ru 3.36 4.16 -4.08; Al 4.93 4.16 -2.07; N -1.76 -0.58 6.54; N 1.25 -1.17 6.61; N 0.23 1.59 6.65; Ti 6.21 0.40 2.87; Ru -5.59 -0.04 -4.06; Ru -2.59 2.06 -6.16; Ru 6.36 -2.20 -1.92; Ru 6.42 2.05 -2.00; Ru -2.61 -2.16 -6.16; Ti -5.76 2.82 2.87; Ru -5.57 -4.34 0.24; Al -7.02 2.00 0.11; Ru 3.36 2.04 -6.16; Al -7.07 -0.04 -1.94; Ru 3.39 -2.18 -6.14; N -0.77 -3.38 6.53; Al -7.11 -2.17 0.20; Ti 4.91 1.54 5.39; Al -4.12 -0.05 -6.23; N -2.76 2.21 6.58; N 3.23 1.02 6.67; Ti 3.89 -3.46 5.40; Al -1.09 4.16 -6.17; Ti -4.08 3.38 5.34; Ti -5.08 -1.68 5.32; N 5.55 -2.94 4.21; Ru 6.37 -0.07 -4.09; Al -1.09 -4.27 -6.17; N -5.41 -3.35 4.12; N -6.40 -0.51 4.13; Ru 6.44 4.13 0.10; Ti -6.74 -2.19 2.95; Al 1.87 4.15 -6.18; Al 4.88 -0.07 -6.18; Ti 3.88 4.36 5.41; N 2.23 3.82 6.62; N 6.52 2.07 4.17; N 6.84 3.68 1.96; N 2.23 -4.01 6.59; N -3.76 -2.80 6.52; N 7.85 0.94 1.64; N -4.75 0.03 6.53; N 4.24 -1.81 6.64; Ti -0.45 -1.76 7.87; Ti -4.12 -4.46 5.35; Ti 5.88 -1.22 5.42; Al 7.87 -0.07 -2.01; Ti 7.18 -2.39 2.98; Ti -1.45 1.09 7.93; Al 7.87 2.06 0.03; Ru -5.59 -4.27 -4.09; Ti 1.53 0.48 7.99; Ti -5.74 -5.02 2.90; Ti -6.06 1.16 5.34; N -7.04 -3.77 1.67; Al 7.93 -2.20 0.07; Ti -7.77 0.60 2.82; Ru 0.37 -0.08 -8.30; N -8.03 -1.17 1.83; Al -7.06 2.07 -4.06; Al -7.07 -2.16 -4.06; N 5.54 4.89 4.18; Ti 0.58 3.29 7.82; Al -7.09 -4.27 -2.01; Ru -8.53 -0.02 0.19; Ti -3.44 -1.14 7.74; Ru -5.57 2.06 -6.16; Al -4.09 -4.28 -6.18; Al -1.13 -2.18 -8.21; Al -1.09 2.03 -8.26; Ru -5.59 -2.16 -6.18; N 7.53 -0.71 4.16; Ti 2.56 -2.38 7.89; Ru 6.38 4.16 -4.11; Al 1.90 -2.18 -8.19; Al 1.87 2.02 -8.27; Ru -2.62 -0.07 -8.35; N -7.40 2.28 4.12; Al 4.85 4.15 -6.19; Ru 3.40 -0.06 -8.29; N -0.12 -0.09 8.97; Ru -8.52 -2.17 -1.89; Ru -8.54 2.09 -1.95; N 5.21 3.24 6.63; Ti 0.55 -4.53 7.82; Ti 8.17 2.62 2.93; Ti -2.43 -3.92 7.81; Ti 3.59 2.70 7.88; Ru 6.36 2.04 -6.17; Ti 4.54 -0.15 7.88; N 6.21 0.44 6.63; Al 7.84 -2.18 -4.07; Al 7.88 2.06 -4.07; Ru 6.36 -2.18 -6.20; N -5.74 2.83 6.54; Al 7.89 4.17 -2.01; N 8.83 -1.84 1.77; Ti -4.39 1.69 7.96; N 0.90 -2.86 8.80; Ru 0.42 4.12 -8.33; N -2.10 -2.21 8.81; Ru 9.35 -0.12 0.29; Al -7.06 -0.05 -6.20; N -9.10 1.65 1.75; Ti 7.15 5.42 2.86; N -3.10 0.42 8.88; Al -4.04 2.05 -8.25; Ru -8.54 -0.05 -4.07; N -1.21 2.77 8.97; Al -4.13 -2.17 -8.26; Ti 6.86 3.76 5.40; N 2.93 -0.64 9.04; N 1.90 2.24 9.09; Ti 7.87 0.94 5.38; Ru -2.59 4.15 -8.31; Ti 9.20 -0.20 2.93; N -6.73 -2.21 6.58; Ti -7.07 -3.85 5.36; Ru -2.61 -4.29 -8.31; Ti -8.07 -1.07 5.37; N -8.39 -2.75 4.16; Al 4.84 2.03 -8.25; Ru 9.36 -2.16 -1.96; Al 4.89 -2.18 -8.27; Ru 3.37 4.11 -8.36; Al 7.85 -0.07 -6.20; N -5.73 -4.99 6.56; Ru -5.57 -0.04 -8.35; Ti -6.37 -0.53 7.76; N 7.20 -2.40 6.61; Ti -5.41 -3.32 7.86; N -7.39 -5.55 4.13; Ti 5.55 -2.96 7.94; N -7.72 0.63 6.56; N -1.13 -4.99 8.79; Ru 9.34 -0.06 -4.09; Al -10.00 2.03 0.04; N -9.38 0.07 4.16; N 3.88 -3.55 8.88; Al -7.10 -4.28 -6.20; N -5.06 -1.60 8.91; N 4.95 1.57 9.00; Al -1.08 -0.10 -10.36; Al 1.91 -0.13 -10.25; Ti 6.54 2.10 7.85; Ru 6.38 -0.05 -8.34; Ti 8.86 -1.84 5.38; Ru 0.44 -2.20 -10.30; Ru 0.51 1.31 10.47; Ti -9.05 1.76 5.35; N -4.05 -4.41 8.86; N 3.94 4.33 8.98; N -6.04 1.10 8.80; Ru -8.58 2.04 -6.15; Ru -8.56 -2.17 -6.18; N 5.87 -1.26 9.00; Al 7.85 4.15 -6.19; N 8.19 2.64 6.62; Ru -2.56 -2.15 -10.34; Ti 7.54 -0.72 7.81; Ru -5.61 -4.28 -8.28; Ti 5.60 4.93 7.93; Ru -2.54 2.02 -10.44; Al -7.10 2.05 -8.18; Ti -7.34 2.30 7.92; Al -10.05 2.05 -4.08; Ru 3.48 1.31 10.41; Ru 3.37 -2.18 -10.33; Al -7.08 -2.17 -8.26; Al -1.08 4.16 -10.29; N 7.19 5.45 6.59; Ru 6.33 4.11 -8.31; Al -1.12 -4.31 -10.32; Al -4.09 -0.67 10.48; N 9.20 -0.17 6.59; Al 1.88 4.17 -10.39; Ru 9.32 -2.18 -6.20; Al 4.93 -0.12 -10.30; Al 7.87 2.04 -8.25; Al 7.84 -2.19 -8.32; Ti -8.39 -2.72 7.82; Al -4.14 -4.24 -10.28; Ru -5.69 2.03 -10.29; Ru -8.57 -0.07 -8.31; N 6.92 3.87 9.01; N 7.85 0.87 9.09; Ru -5.65 -2.15 -10.42; N -8.01 -1.07 8.98; Ti -7.37 -5.53 7.83; N -7.04 -3.84 9.10; Al 4.80 4.18 -10.37; Ti -9.33 0.11 7.89; Ru 6.32 -2.17 -10.44; Ru 6.34 2.10 -10.49; Ru 9.30 -0.06 -8.37; Al -7.13 -0.04 -10.33; N 8.83 -1.73 8.91; N -9.02 1.84 8.80; Al 7.89 -0.07 -10.45; Al -10.09 2.03 -8.25; Al -7.08 -4.29 -10.28; Al 7.81 4.17 -10.29; Ru -8.62 2.08 -10.35; Ru 6.34 6.21 -10.45; Ru -8.53 -2.75 10.46"}, "run_times": ["relaxations with the learned potential PET-MAD, which propose the guest's sites, 3 runs (128 to 303 atoms): 51 to 1,010 s each on 16 vCPUs (AMD EPYC).", "r²SCAN relaxation, 3 runs (128 atoms): 80 to 202 s each on 8 vCPUs (AMD EPYC, Intel Xeon).", "r²SCAN single point, with a search for lower electronic states, in the DFT code, 3 runs (128 to 303 atoms): 28 to 233 s each on one H200.", "r²SCAN single point, with a search for lower electronic states, in the DFT code (128 atoms): 388 s on 16 vCPUs (AMD EPYC).", "PBEsol stresses of the perfect crystal, for its lattice, in the DFT code (2 atoms): 5 s on 16 vCPUs (AMD EPYC).", "PBEsol single point, with a search for lower electronic states, in the DFT code (128 atoms): 208 s on 16 vCPUs (Intel Xeon).", "PBEsol single point, with a search for lower electronic states, in the DFT code, 3 runs (128 to 303 atoms): 22 to 68 s each on one H200.", "RPBE stresses of the perfect crystal, for its lattice, in the DFT code (2 atoms): 5 s on 16 vCPUs (AMD EPYC).", "RPBE single point, with a search for lower electronic states, in the DFT code (128 atoms): 211 s on 16 vCPUs (AMD EPYC).", "RPBE single point, with a search for lower electronic states, in the DFT code, 3 runs (128 to 303 atoms): 24 to 83 s each on one H100.", "r²SCAN relaxation, 11 runs (303 atoms): 412 to 1,629 s each on 16 vCPUs (AMD EPYC, AMD EPYC 9755, Intel Xeon).", "r²SCAN single point, with a search for lower electronic states, in the DFT code, 7 runs (303 atoms): 1,023 to 2,785 s each on 32 vCPUs (AMD EPYC, AMD EPYC 9755, Intel Xeon).", "r²SCAN single point, with a search for lower electronic states, in the DFT code, 7 runs (128 to 432 atoms): 35 to 365 s each on one H100.", "PBEsol single point, with a search for lower electronic states, in the DFT code (303 atoms): 1,147 s on 32 vCPUs (AMD EPYC 9755).", "RPBE single point, with a search for lower electronic states, in the DFT code (303 atoms): 829 s on 32 vCPUs (Intel Xeon).", "RPBE single point, with a search for lower electronic states, in the DFT code, 2 runs (303 atoms): 43 to 70 s each on one H200.", "r²SCAN relaxation (303 atoms): 37 s on one H200.", "r²SCAN relaxation, 3 runs (303 atoms): 411 to 1,033 s each on 32 vCPUs (AMD EPYC, AMD EPYC 9755).", "PBEsol single point, with a search for lower electronic states, in the DFT code, 2 runs (303 atoms): 68 to 72 s each on one H100.", "r²SCAN relaxation (432 atoms): 19 s on one H100."]}